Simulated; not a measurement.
{"step": "Ru(C2H5)Cp(CO)2* → RuCp(CO)2* + C2H5*", "covered_by": "H*, 16 in the cell, or 10.1 a nm²", "abbreviations": {"Cp": "cyclopentadienyl, C5H5"}, "face": "Ru(0001)", "about": "Part of a network of reactions for the thermal atomic layer deposition of Ru on itself. The slab was cut from the crystal at rev-vdW-DF2's lattice (a = 2.711, c = 4.276 Å), and is 6.4 Å thick, with its lowest 50% of atoms held. In rev-vdW-DF2's tests of this slab with Cl, CO and an adatom, a finer k-mesh than the energies' moved an energy of adsorption by up to 0.01 eV (0.5%), a wider cell (where the site was the same) by 0.01 eV (0.6%), and more held layers by 0.07 eV (3.3%), where the percentages are of those energies' mean size.", "method": "Plane-wave PAW DFT in our DFT code. rev-vdW-DF2 made the structures and vibrations, from starts that learned potentials proposed, and r²SCAN+rVV10, optB88-vdW and RPBE are single points on those structures. optB88-vdW is close kin to rev-vdW-DF2, so their agreement shows little. RPBE has no dispersion, so it binds large fragments too weakly, to the slab and to each other. A star marks what is adsorbed. Energies are electronic, with no zero-point energy unless they say so. PET-MAD ran with D3 dispersion. The slab is Ru100, with its lowest 50 atoms held, in a cell of 1.59 nm² by 25 Å, with a dipole correction. Its k-mesh is 2×2 shifted for structures and 3×3 shifted for energies, which are extrapolated from a Gaussian smearing of 0.2 eV. Each energy had a search for lower electronic states. rev-vdW-DF2's also tested for a magnet, and the other methods have spin only where it found one. In a bond or a structure the slab's atoms are marked (s) and the layer's (l), and z is from the slab's highest atom under the layer alone. Atoms count as bonded within 1.22 times the sum of their covalent radii plus 0.1 Å, and hollows of different stacking aren't told apart. Wavenumbers are with the slab held still, so by the reduced mass the stretch of a bond to one of its atoms is too low, by up to about half where that atom is much the lighter. The layer is held still too, so the stretch of a heavy atom's bond to one of its light atoms can be several times too low. The layer's copies are spectators, and whatever the equation names is added to them. Every structure has that same count, which stay whole on the slab but are arranged anew, and its energy is taken against the layer alone, as its own search arranged it, which needn't be the lowest way. What is added can squeeze the spectators into the rest of a small cell, which can cost more than on a wide face at this coverage. Only a metal atom that is added, bare or in a complex, may bond to spectators, and not if one of its ligands is their like. Any other bond to one counts as another species, and so as another step. Whether such a layer would form, or last at a process's temperature, isn't tested here. Each reactant and product is at its lowest found, in a cell of its own with the whole layer. But Ru(C2H5)Cp(CO)2* was sought by landing the free molecule, so a lower form may lie behind a barrier. A path may pass through such a form, and the values still count from the given one.", "the_layer_alone_in_rev-vdW-DF2": {"copies_by_their_bonds": {"H to 3 Ru": 16}}, "search": "The learned potential PET-MAD began 18 scans and 40 guesses with the bonds half made, tried tops in 112 further arrangements of the spectators, and refined the lowest. DFT tried 3 of its lowest paths, and a lower one may exist. Moves between sites, of the spectators too, are taken to be faster than the step.", "known_errors": ["Against 15 barriers of small molecules on Ru, Rh, Ir and NiAl, derived from measurements (three are those of functionals that match molecular beams, one of them RPBE), the mean absolute error was 0.41 eV (46% of the mean size) in rev-vdW-DF2, 0.50 (55%) in r²SCAN+rVV10, 0.35 (39%) in optB88-vdW and 0.16 (18%) in RPBE. On average rev-vdW-DF2 put the 7 from the gas 0.56 eV (77%) too low, the 5 splittings on the surface 0.29 eV (31%) too low and the 3 recombinations 0.28 eV (22%) too high. In rev-vdW-DF2, 29 differences between them of over 0.2 eV (0.87 on average) were 58% off, and 86% had the right sign. So rev-vdW-DF2 missed our pass mark (0.2 eV and 25%, with differences under 50% off and 85% right in sign). RPBE met it. Trends between faces are barely tested. No measured case had a halogen, a precursor or a large ligand, or was on Mo or a silicide.", "In all 26 whole reactions that were checked against tabulated enthalpies (of metal halides, carbonyls and RuO₄), all four methods put the way from the gaseous precursor to the film too far uphill, by a mean 1.6 to 1.9 eV a molecule (47% to 57% of the mean size). Their spread doesn't show this error, and how it's shared among the steps is unknown.", "That check is of clean faces. Among spectators only two values were checked, water's binding among O on Ru and CO's barrier to burning among O on Rh (with 0.44 of a layer, against the measured 0.5), and the mean absolute error was 0.18 eV (20% of the mean size) in rev-vdW-DF2, 0.33 (37%) in r²SCAN+rVV10, 0.18 (21%) in optB88-vdW and 0.27 (30%) in RPBE. These are too few for a pass.", "A lower arrangement may exist. A fragment that is no step's reactant has seldom had such a start.", "Of 161 random states and tops on covered faces, a search twice as long from another seed found one lower by over 0.1 eV for 29 (18%), by 1.12 eV at most, and only a higher one for 25. It found one for 1 of the 2 that had none.", "In 14 random cases with no spin in the narrower cells, VASP's r²SCAN+rVV10 gave the saddles' heights over their two ends within 0.008 eV of this program's on average (1.0% of their mean size), and 0.04 eV at worst."], "outcome": "The top is a saddle that was converged on DFT's forces, with a negative curvature along its mode. DFT relaxations from its two sides gave the structures before and after it. Those could stop at 0.05 eV/Å, so either may be a shelf and no true minimum.", "top_above_the_reactants_eV": {"covered": {"rev-vdW-DF2": 0.53, "r²SCAN+rVV10": 0.52, "optB88-vdW": 0.59, "RPBE": 0.67, "range": "0.15 eV, 26% of their mean size (0.07 eV without RPBE)"}, "clean": {"rev-vdW-DF2": 0.44, "r²SCAN+rVV10": 0.4, "optB88-vdW": 0.49, "RPBE": 0.65}}, "top_above_the_free_molecule_eV": {"covered": {"rev-vdW-DF2": -1.93, "r²SCAN+rVV10": -2.4, "optB88-vdW": -1.79, "RPBE": 0.7, "range": "3.10 eV, 182% of their mean size (0.61 eV without RPBE)", "signs": "differ, but only by RPBE's"}, "clean": {"rev-vdW-DF2": -2.37, "r²SCAN+rVV10": -2.91, "optB88-vdW": -2.15, "RPBE": 0.31}}, "rise_of_the_top_from_the_clean_face_eV": {"rev-vdW-DF2": 0.45, "r²SCAN+rVV10": 0.52, "optB88-vdW": 0.36, "RPBE": 0.39, "range": "0.16 eV, 37% of their mean size (0.16 eV without RPBE)", "signs": "agree"}, "entrance": "PET-MAD pressed the molecule through the layer onto the slab and lifted it off in several ways, and DFT relaxed only the highest point of the lowest one or two, with the height of its centre held and springs that keep its bonds from stretching far, which can raise it. A point whose layer then moved by over 0.8 Å is passed over, so the easiest way in may be lower. It lay 3.1 Å from the slab, and at -0.30 eV against the free molecule in rev-vdW-DF2. So no clear barrier over the gas was seen, but the potential may hide one further in.", "rates": {"about": "By transition-state theory, at kT/h over the highest in free energy of the top and the two sides, with no tunnelling, diffusion or count of equivalent paths. Where two fragments meet, a constant is per site, and is to be multiplied by both coverages. The adsorbate's atoms vibrate harmonically on a rigid slab, with imaginary modes and those under 50 cm⁻¹ raised to that, which understates the entropy of what is loosely bound. They leave out the layer's own vibrations and the entropy of its arrangements. The products apart have no energy here, so no rise to them is counted.", "°C": [200, 300, 400], "forward": {"rev-vdW-DF2_zero_point_change_to_the_top_eV": -0.1, "rev-vdW-DF2_prefactor_over_the_top_at_300_°C_per_s": "6.5e+12", "log10_rate_constant_per_s": {"rev-vdW-DF2": [8.1, 9.0, 9.6], "r²SCAN+rVV10": [8.2, 9.1, 9.7], "optB88-vdW": [7.5, 8.5, 9.2], "RPBE": [6.7, 7.8, 8.6], "range": [1.5, 1.3, 1.1], "range_without_RPBE": [0.7, 0.6, 0.5]}}, "from_the_gas": {"about": "Of an ideal gas that is trapped at every collision, and then either leaves or takes this step, on 15 sites a nm². It assumes a free way to where the path begins, which may be a ready hole in the layer, so the real chance may be orders of magnitude lower.", "collisions_per_site_and_s_at_10_Pa": [5100.0, 4600.0, 4300.0], "log10_chance_per_collision_if_the_way_in_is_free": {"rev-vdW-DF2": [0.0, 0.0, 0.0], "r²SCAN+rVV10": [0.0, 0.0, 0.0], "optB88-vdW": [0.0, 0.0, 0.0], "RPBE": [-12.9, -11.7, -10.8], "range": [12.9, 11.7, 10.8], "range_without_RPBE": [0.0, 0.0, 0.0]}}}, "in_rev-vdW-DF2": {"apart": {"Ru(C2H5)Cp(CO)2*": "Ru to 3 Ru; C to 3 Ru; O to 1 Ru; C to 1 Ru"}, "along_the_path": {"before": {"eV_against_the_top_on_the_structures_mesh": -0.54, "parting_Ru1–C2_Å": 2.23, "bonded": "Ru to 3 Ru; C to 3 Ru; O to 1 Ru; C to 1 Ru"}, "top": {"eV_against_the_top_on_the_structures_mesh": 0.0, "parting_Ru1–C2_Å": 2.61, "bonded": "Ru to 3 Ru; C to 1 Ru (×2); C to 3 Ru; O to 1 Ru"}, "after": {"eV_against_the_top_on_the_structures_mesh": -0.94, "parting_Ru1–C2_Å": 3.88, "bonded": "Ru to 3 Ru; C to 2 Ru; H to 1 Ru; C to 3 Ru; O to 1 Ru; C to 1 Ru"}}, "at_the_top": {"bonds_to_the_slab_Å": {"Ru1–Ru(s)": [2.7, 2.75, 2.95], "C2–Ru(s)": [2.33], "C19–Ru(s)": [2.1, 2.11, 2.19], "O20–Ru(s)": [2.16], "C21–Ru(s)": [1.94]}, "own_bonds_Å": {"C2–H4": 1.15, "C2–C5": 1.52, "Ru1–C9": 2.25, "Ru1–C11": 2.26, "C9–C11": 1.43, "Ru1–C13": 2.24, "C11–C13": 1.43, "Ru1–C15": 2.21, "C13–C15": 1.43, "Ru1–C17": 2.22, "C9–C17": 1.43, "C15–C17": 1.43, "Ru1–C19": 2.07, "C19–O20": 1.27, "Ru1–C21": 2.14, "C21–O22": 1.2}, "bader_charge_e": -0.73, "bader_charges_e": {"Ru1": 0.62, "C2": -0.25, "C5": 0.04, "C9": -0.08, "C11": -0.08, "C13": -0.1, "C15": -0.08, "C17": -0.08, "C19": 0.32, "O20": -1.05, "C21": 0.66, "O22": -1.12}, "work_function_eV": {"the_layer_alone": 5.28, "with_it": 4.39}, "wavenumbers_cm-1": "322i 46 52 68 73 104 112 127 148 154 170 197 212 224 264 293 328 334 344 351 373 397 414 428 473 523 565 567 802 808 814 825 832 848 902 918 926 979 993 995 1044 1048 1063 1107 1142 1244 1308 1323 1342 1345 1356 1403 1407 1420 1429 1675 2296 2923 2985 3000 3020 3133 3136 3144 3156 3162", "to_the_nearest_spectators_Å": ["H14–H(l) 2.32", "H4–H(l) 2.47", "H4–H(l) 2.52"], "structure_Å": "Ru1 0.00 0.00 2.33; C2 -0.75 -2.50 2.38; H3 -1.60 -2.03 2.90; H4 -1.31 -3.23 1.70; C5 0.14 -3.30 3.32; H6 1.10 -3.57 2.87; H7 -0.37 -4.24 3.60; H8 0.35 -2.75 4.25; C9 -0.26 0.06 4.56; H10 -0.90 -0.64 5.09; C11 -0.66 1.32 4.04; H12 -1.66 1.74 4.09; C13 0.46 1.92 3.38; H14 0.48 2.90 2.90; C15 1.57 1.01 3.51; H16 2.56 1.16 3.10; C17 1.12 -0.13 4.24; H18 1.73 -1.00 4.48; C19 1.46 -1.17 1.43; O20 2.43 -1.72 2.03; C21 -2.08 0.17 1.85; O22 -3.05 0.18 2.56; Ru(s) -0.02 -2.06 0.22; Ru(s) -1.40 0.28 0.04; Ru(s) 1.35 0.32 -0.04; Ru(s) 2.75 -2.10 -0.07; H(l) 0.00 4.16 1.03; H(l) 0.01 -5.20 1.01; H(l) -2.73 -5.21 1.03"}}, "run_times": ["a search for a fragment's layers with the learned potential PET-MAD (138 atoms): 2,236 s on 16 vCPUs (AMD EPYC).", "anneals by molecular dynamics, and relaxations with a learned potential, and not DFT (116 atoms): 110 s on one shared H100.", "relaxations with a learned potential, and not DFT (116 atoms): 1 s on one shared H100.", "rev-vdW-DF2 relaxation of a slab in our DFT code, 5 runs (116 atoms): 65 to 98 s each on 16 vCPUs (AMD EPYC).", "rev-vdW-DF2 single point on a slab in our DFT code, with a search for lower electronic states, 4 runs (116 to 138 atoms): 39 to 1,227 s each on 16 vCPUs (AMD EPYC, Intel Xeon).", "a search for a fragment's poses with the learned potential PET-MAD (122 atoms): 853 s on 16 vCPUs (AMD EPYC).", "a search for a step's saddles with the learned potential PET-MAD, 2 runs (122 to 138 atoms): 1,216 to 3,178 s each on 16 vCPUs (AMD EPYC).", "a search for a fragment's poses among spectators with the learned potential PET-MAD (138 atoms): 1,581 s on 16 vCPUs (AMD EPYC).", "rev-vdW-DF2 search for a saddle and its ends in our DFT code, with the learned potential PET-MAD choosing the steps (138 atoms): 3,239 s on 16 vCPUs (Intel Xeon).", "r²SCAN+rVV10 single point on a slab in our DFT code, with a search for lower electronic states, 2 runs (116 to 138 atoms): 365 to 533 s each on 16 vCPUs (AMD EPYC).", "optB88-vdW single point on a slab in our DFT code, with a search for lower electronic states, 2 runs (116 to 138 atoms): 90 to 250 s each on 16 vCPUs (AMD EPYC, Intel Xeon).", "RPBE single point on a slab in our DFT code, with a search for lower electronic states, 2 runs (116 to 138 atoms): 61 to 234 s each on 16 vCPUs (AMD EPYC, Intel Xeon).", "rev-vdW-DF2 force constants of an adsorbate by finite differences in our DFT code, 4 runs (138 atoms): 1,148 to 2,050 s each on 16 vCPUs (AMD EPYC, Intel Xeon)."]}